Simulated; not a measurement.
{"property": "capture of carriers at a defect's level", "host": "monoclinic HfO₂", "formula": "HfO2", "space_group": "P2_1/c", "defect": "Ba on a site of Hf next to W on a site of Hf", "symbol": "Ba_Hf–W_Hf", "level": "(-1/-2)", "series": ["Capture at the levels of Ba_Hf–W_Hf in monoclinic HfO₂", "Capture at the (-1/-2) level of Ba_Hf in monoclinic HfO₂, alone and with a neighbouring defect", "Capture at the (-1/-2) level of W_Hf in monoclinic HfO₂, alone and with a neighbouring defect"], "method": "Every value is calculated by DFT, and not measured, in our plane-wave PAW DFT code. Each is under its method's name: the screened hybrid HSE06; DD-r²SCAN, which is r²SCAN with a share of 1/ε∞ = 0.22 of unscreened exact exchange; the middle-range hybrid HISS; or plain r²SCAN, whose gap is too narrow. The cell has 144 sites, on r²SCAN's lattice, with one mean-value k-point and smooth cutoffs centred on 510 eV (HSE06 and HISS) and 540 eV (DD-r²SCAN and r²SCAN). Each charge's start came from a search of many sites, shapes and spins in r²SCAN and HSE06, on an earlier build. HSE06 relaxed those starts. To find two states that a downhill path joins, one charge's structure is then given the other charge and relaxed. Each method relaxed both states at those spins, and followed each along the line through the minima, with closed shells kept unpolarised. Lower electronic states were searched for at both minima's structures, and not at the other points. The points take a looser SCF tolerance than the default, which moved a test's energy by under 0.2 meV. Where the carrier leaves its orbital on the defect, the difference of the two curves is extended as a straight line. Levels have Kumagai and Oba's correction (Phys. Rev. B 89, 195205), and count from that method's own band edges. The ions beyond the cell are added, as a second vibration that a point charge displaces, to the relaxation energies, Huang–Rhys factors, light, barriers and cross-sections. Cross-sections follow Alkauskas, Yan and Van de Walle (Phys. Rev. B 90, 075202), on each method's anharmonic curves. All take HSE06's electron–phonon coupling with the bands within 26 meV of the edge, uncorrected for the cell's charge, and a point charge's Sommerfeld factor at HSE06's harmonic mean mass. That analysis is by our own code. There is no spin–orbit coupling, dispersion term, vibrational entropy or narrowing of the gap by vibrations.", "lab_check": {"result": "This kind missed most of the marks that were set before it was compared with measurements. Only its levels passed. The figures are HSE06's, mostly for Si, Ge and GaN, and no gate oxide or silicon nitride was checked.", "levels": "Passed in HSE06 and DD-r²SCAN, and missed in the other two. 55 of 57 were found, and missed by 0.13 eV on average (10% of the gap), and by up to 0.67. DD-r²SCAN's missed by 0.13, HISS's by 0.18 and r²SCAN's by 0.28. Differences within a host missed by 0.14 eV, which is 90% of their mean size, though those over 0.2 eV had the right sign in 93% of pairs. The only three in oxides (Ga₂O₃ and ZnO) were all about 0.4 eV too shallow (34 to 71% of their depth). HSE06's gaps of GaN and AlN are 8% too narrow, and the other hybrids' 5 to 16% too wide. Oxides' gaps may be further off.", "relaxation_energies": "Missed. 20 were too large by 0.17 eV on average (53% of the measured mean), as an offset and not a factor, and the other hybrids' were larger still. In GaN about 0.07 eV of that comes from how the measured ones are defined. Changes within a host were good to 28%, and those over 0.1 eV had the right sign in 96% of pairs. Ten phonon energies were 37% too low, largely as they leave out the ions beyond the cell.", "light": "Missed. All 16 energies were too low, by 0.45 eV on average (17%; DD-r²SCAN's missed by 12% and HISS's by 11%) and by up to 1.3 in ZnO, though changes over 0.2 eV within a host all had the right sign. Ten widths in GaN were within 11% on average, but their order was unreliable.", "cross_sections": "Missed badly. 30 of 44 got a value. The 16 that release under three times their relaxation energy were off by a median factor of 10, and by up to 10⁵. The other 14 were off by a median factor of about 6,000, and by up to 10¹⁰ or more, nearly all too low, as were all 7 at attractive centres.", "barriers": "Missed. The cross-sections' own had a value for only 11, which missed by 0.02 eV on average, or as much as their size. Of the 16 classical barriers on the curves, 8 were under 0.1 eV, and the rest were 0.12 to 2.3 eV. So a high barrier or a small cross-section here doesn't show that the real capture is slow."}, "known_error": "A random sample, of 69 levels of 25 defects, was repeated in HSE06 in a cell about twice as large, at one k-point. In gaps over 2 eV the levels moved by 0.3% of the gap on average, the relaxation energies by 1.5% of their mean and the barriers by 5% of theirs. In narrower gaps those were 1.3%, 7% and 27%, the last mostly in a few cases. Cross-sections typically moved under twofold, but at worst by over 10⁵ (in Ge). By the later, fuller set of those repeats, about one in nine distances between the minima, and one in seven Huang–Rhys factors, moved by 10% or more. Searching 26 crossings in all coordinates changed their barriers by about 20% of their mean, and lowered 5 by over 0.1 eV. In a small cell, VASP's HSE06 repeated 172 sums of the two relaxation energies to 0.3% of their mean in the wider gaps, and to 0.5% in the narrower. In one more it ended in another electronic state, and was 55% higher. A barrier that rests on an extended curve is rough. Searching 61 defects again, with three times the random moves, found a lower state at 7 of their 183 stable charges (4%).", "definitions": "Q is the mass-weighted distance along the straight line from the higher charge's minimum (x = 0) to the lower's (x = 1). A charge's relaxation energy is its energy at the other's structure above its own minimum. Its phonon energy is from the cell's curvature along Q about that minimum, and its Huang–Rhys factor counts the phonons in its relaxation. A barrier on the curves is the least classical energy at which the two states meet, with the carrier at its band's edge. Tunnelling or a crossing off the line can make a real activation energy far lower, and a repulsive centre's field adds to it. Marcus's is (released − λ)²/4λ, for the mean relaxation energy λ, where the two are within twofold. A capture is inverted if it releases more than the final charge's relaxation energy. Light's energies are vertical ones, between the level and that band's edge. They're given where they lie in the gap and both charges keep the carrier on the defect, and don't show that it glows. A width is at half height, for a Gaussian. It takes one vibration along the line for all those in the cell, and so is narrower than they would give wherever soft and stiff ones both take part. A cross-section is for direct capture by many phonons alone, into one final structure, and is the coefficient over √(3kT/m), with the density-of-states mass. It leaves out capture through excited or hydrogen-like states, other vibrations, Auger capture and light, so a real one can be far larger. The carrier is taken to be in its band, though many oxides trap holes by themselves. A host's atom between the sites, with an empty site beside it, has sometimes just swung aside by about 1 Å, with its bonds whole. A small v is a vacancy.", "notes_with_values_in_HSE06_unless_they_name_another_method": ["In this host HSE06 traps a hole with no defect, about 0.11 eV from its band's edge. So a defect binds one only by as much as its level is deeper than that.", "Some of these results are doubtful; see the notes after them."], "band_gap_eV": {"HSE06": 5.72, "DD-r²SCAN": 6.58, "HISS": 6.58, "r²SCAN": 4.59}, "level_above_valence_band_eV": {"HSE06": 4.06, "DD-r²SCAN": 4.36, "HISS": 4.49, "r²SCAN": 3.37}, "distance_between_the_minima_u½Å": {"HSE06": 2.54, "DD-r²SCAN": 2.76, "HISS": 2.52, "r²SCAN": 2.73}, "longest_move_of_an_atom_Å": {"HSE06": 0.39, "DD-r²SCAN": 0.44, "HISS": 0.4, "r²SCAN": 0.42}, "part_of_each_relaxation_energy_from_ions_beyond_the_cell_eV": 0.28, "states": [{"charge": -1, "net_spin_μB": 1, "structure_in_HSE06": "One Ba lies on a 7-fold site of Hf, with 7 O at 2.35 to 2.58 Å. One W lies on a 7-fold site of Hf, with 7 O at 1.86 to 2.29 Å. Those two atoms are 3.35 Å apart.", "relaxation_energy_eV": {"HSE06": 0.99, "DD-r²SCAN": 1.04, "HISS": 1.06, "r²SCAN": 0.94}, "phonon_energy_meV": {"HSE06": 31, "DD-r²SCAN": 31, "HISS": 33, "r²SCAN": 29}, "Huang_Rhys_factor": {"HSE06": 26.0, "DD-r²SCAN": 28.0, "HISS": 27.0, "r²SCAN": 26.0}}, {"charge": -2, "net_spin_μB": 2, "structure_in_HSE06": "One Ba lies on a 7-fold site of Hf, with 8 O at 2.33 to 3.36 Å. One W lies on a 7-fold site of Hf, with 7 O at 1.94 to 2.27 Å. Those two atoms are 3.37 Å apart.", "relaxation_energy_eV": {"HSE06": 1.01, "DD-r²SCAN": 1.08, "HISS": 1.1, "r²SCAN": 0.92}, "phonon_energy_meV": {"HSE06": 31, "DD-r²SCAN": 31, "HISS": 34, "r²SCAN": 28}, "Huang_Rhys_factor": {"HSE06": 26.0, "DD-r²SCAN": 29.0, "HISS": 28.0, "r²SCAN": 26.0}}], "electron_capture": {"reaction": "Ba_Hf–W_Hf(-1) + e⁻ → Ba_Hf–W_Hf(-2)", "centre": "repulsive", "energy_released_eV": {"HSE06": 1.66, "DD-r²SCAN": 2.22, "HISS": 2.08, "r²SCAN": 1.22}, "barrier_on_the_curves_eV": {"r²SCAN": 0.03}, "Marcus's_barrier_eV": {"HSE06": 0.11, "DD-r²SCAN": 0.32, "HISS": 0.23, "r²SCAN": 0.02}, "emitted_light_eV": {"HSE06": 0.66, "DD-r²SCAN": 1.14, "HISS": 0.98, "r²SCAN": 0.3}, "its_width_at_0_K_eV": {"HSE06": 0.49, "DD-r²SCAN": 0.5, "HISS": 0.52}, "absorbed_light_that_frees_the_carrier_eV": {"HSE06": 2.65, "DD-r²SCAN": 3.26, "HISS": 3.15, "r²SCAN": 2.16}, "doubts_on_the_cross_section": "With the coupling at Ba_Hf–W_Hf(-1) instead, HSE06 gives 5e-21 cm².", "direct_multiphonon_cross_section_at_300_K_cm²": {"HSE06": 4.5e-19, "DD-r²SCAN": 2.5e-21, "HISS": 2.5e-20, "r²SCAN": 5e-18}, "its_range_among_the_hybrids_in_decades": 2.3, "in_HSE06": {"coupling_eV_per_u½Å": 0.0071, "coupling_taken_at": "Ba_Hf–W_Hf(-2)", "Sommerfeld_factor_at_300_K": 0.009, "coefficient_at_300_K_cm³_per_s": 4.2e-12, "cross_section_cm²": {"150 K": 5.8e-20, "450 K": 1.4e-18}, "its_activation_energy_near_300_K_eV": 0.08}}, "hole_capture": {"reaction": "Ba_Hf–W_Hf(-2) + h⁺ → Ba_Hf–W_Hf(-1)", "centre": "attractive", "energy_released_eV": {"HSE06": 4.06, "DD-r²SCAN": 4.36, "HISS": 4.49, "r²SCAN": 3.37}, "barrier_rests_on_an_extended_curve_in": "HSE06, DD-r²SCAN, HISS and r²SCAN", "barrier_on_the_curves_eV": {"HSE06": "over 2.5", "DD-r²SCAN": "over 2.5", "HISS": "over 2.5"}, "Marcus's_barrier_eV": {"HSE06": 2.34, "DD-r²SCAN": "over 2.5", "HISS": "over 2.5", "r²SCAN": 1.6}, "emitted_light_eV": {"HSE06": 3.07, "DD-r²SCAN": 3.32, "HISS": 3.43, "r²SCAN": 2.43}, "its_width_at_0_K_eV": {"HSE06": 0.49, "DD-r²SCAN": 0.48, "HISS": 0.5, "r²SCAN": 0.47}, "absorbed_light_that_frees_the_carrier_eV": {"HSE06": 5.06, "DD-r²SCAN": 5.44, "HISS": 5.59, "r²SCAN": 4.28}, "doubts_on_the_cross_section": "In HSE06 the capture releases over three times its relaxation energy, where one vibration gives far too little, and other routes usually take over. An attractive centre often captures much faster through its hydrogen-like states.", "direct_multiphonon_cross_section_at_300_K_cm²": {"HSE06": "under 1e-24", "DD-r²SCAN": "under 1e-24", "HISS": "under 1e-24", "r²SCAN": "under 1e-24"}, "in_HSE06": {"coupling_eV_per_u½Å": 0.048, "coupling_taken_at": "Ba_Hf–W_Hf(-1)", "Sommerfeld_factor_at_300_K": 30.0}}, "agreement_between_methods": {"the_level_lies": {"in the gap's upper half": "HSE06, DD-r²SCAN, HISS and r²SCAN"}, "the_lower_barrier_on_the_curves_is": {"the electron's": "HSE06, DD-r²SCAN, HISS and r²SCAN"}, "the_electron's_capture_is": {"inverted": "HSE06, DD-r²SCAN, HISS and r²SCAN"}, "the_hole's_capture_is": {"inverted": "HSE06, DD-r²SCAN, HISS and r²SCAN"}, "range_of_λ_among_the_hybrids_as_percent_of_its_mean": 8}, "atoms_in_HSE06": {"orbital_that_takes_the_carrier": "By Löwdin's projections at x = 0.5 and one k-point, which can make like atoms differ, it has 66% on W1 (mostly d) and 6% on O1 (mostly p), and 1% on the half of the atoms that is furthest from the defect.", "bonds_and_near_distances_that_change_most_Å_from_-1_to_-2": ["O3–W1 1.969 → 2.078", "Hf2–O1 2.038 → 1.935", "Hf1–O3 2.170 → 2.073", "Hf3–O3 2.142 → 2.048", "Hf4–O4 2.290 → 2.206", "O1–W1 1.860 → 1.939"], "columns": "atom | place at x = 0, in Å from the defect's middle | move to x = 1, in Å | moments at x = 0 and 1, in μB | Bader charges likewise", "nearest_atoms": ["Ba1 | 1.20 -0.14 1.16 | -0.03 -0.02 0.01 | 0.01 0.01 | 1.55 1.55", "W1 | -1.20 0.14 -1.16 | -0.04 -0.01 -0.01 | 0.74 1.48 | 2.84 2.48", "O1 | -0.92 0.69 0.60 | 0.19 0.32 -0.12 | 0.01 0.05 | -1.25 -1.29", "O2 | 0.38 -0.91 -1.16 | 0.01 -0.06 0.04 | 0.06 0.05 | -1.24 -1.28", "O3 | -0.03 1.60 -1.78 | 0.06 0.01 -0.11 | 0.03 0.05 | -1.30 -1.32", "O4 | -1.82 -1.32 -2.51 | -0.01 -0.06 -0.08 | 0.02 0.05 | -1.36 -1.38", "O5 | -2.24 1.10 -2.71 | -0.06 0.02 -0.03 | 0.02 0.04 | -1.36 -1.38", "O6 | -2.25 -1.44 0.03 | 0.03 0.02 0.02 | 0.01 0.03 | -1.38 -1.39", "O7 | -2.97 1.25 -0.22 | 0.00 -0.03 0.02 | 0.02 0.02 | -1.36 -1.37", "O8 | 0.14 -2.16 1.80 | 0.00 -0.02 0.02 | 0.00 0.00 | -1.33 -1.34", "O9 | 2.18 1.38 2.72 | -0.01 0.00 -0.01 | 0.00 0.00 | -1.39 -1.39", "O10 | 2.60 1.42 -0.22 | -0.01 0.00 0.00 | 0.00 0.00 | -1.38 -1.39", "O11 | 2.55 -1.48 2.87 | 0.00 -0.01 0.01 | 0.00 0.00 | -1.40 -1.40", "O12 | 2.98 -1.53 -0.06 | 0.01 0.01 0.01 | 0.00 0.00 | -1.40 -1.40", "Hf1 | -0.72 2.28 -3.72 | 0.01 -0.03 0.01 | 0.01 0.02 | 2.77 2.76", "Hf2 | -1.67 2.34 1.51 | 0.03 0.01 0.01 | 0.01 0.03 | 2.77 2.74", "O13 | 0.16 3.26 1.72 | -0.02 0.12 0.09 | 0.00 0.00 | -1.38 -1.37", "Hf3 | 1.77 2.73 -1.55 | -0.04 -0.02 -0.02 | 0.01 0.01 | 2.76 2.75", "Hf4 | -0.71 -2.91 -3.72 | -0.01 0.01 -0.01 | 0.00 0.01 | 2.76 2.76"]}, "curves_in_HSE06": {"columns": "x | Q in u½Å | the cell's energy in eV above its own minimum, of Ba_Hf–W_Hf(-1) | of Ba_Hf–W_Hf(-2). Brackets mark a point that the curve leaves out, as one charge's electrons are changing their state there or before it, and a dash one that wasn't obtained.", "points": ["-1.68 | -4.27 | 2.621 | –", "-1.27 | -3.23 | 1.421 | (3.353)", "-0.86 | -2.19 | 0.619 | 2.387", "-0.44 | -1.11 | 0.151 | 1.455", "0.00 | 0.00 | 0.000 | 0.723", "0.25 | 0.64 | 0.047 | 0.412", "0.50 | 1.27 | 0.183 | 0.186", "0.75 | 1.91 | 0.404 | 0.047", "1.00 | 2.54 | 0.706 | 0.000", "1.43 | 3.65 | (1.376) | 0.146", "1.88 | 4.77 | – | 0.606", "2.32 | 5.91 | – | 1.404", "2.79 | 7.10 | – | 2.603"]}, "host_crystal": {"primitive_cell_Å": ["5.1136 0.0000 -0.0068", "0.0000 5.1816 0.0000", "-0.8647 0.0000 5.2237"], "supercell_matrix": [[-1, 2, -1], [1, 2, 1], [2, -1, -1]], "nearest_image_Å": 12.4, "means_over_directions_in_r²SCAN": {"optical_permittivity": 4.55, "static_permittivity": 17.6, "mean_longitudinal_optical_phonon_meV": 83}, "masses_of_one_band_and_valley_in_HSE06": {"electron": {"density_of_states": 1.6, "harmonic_mean": 1.3}, "hole": {"density_of_states": 3.1, "harmonic_mean": 2.7}}}, "notes_on_the_results": {"notes_with_values_in_HSE06_unless_they_name_another_method": ["When the lowest Ba_Hf–W_Hf(-1) was given an electron, it relaxed to a state 0.29 eV above the lowest Ba_Hf–W_Hf(-2)."]}, "run_times": ["HSE06 relaxation and search for lower electronic states in our DFT code, 4 runs (144 atoms): 45 to 69 s each on one H100.", "HSE06 in our DFT code: both charges' relaxations, the points of both curves, and the searches for lower electronic states (144 atoms): 313 s on one H100.", "HSE06 relaxation of the perfect supercell, and band edges in the primitive cell, in our DFT code (144 atoms): 19 s on one H200.", "HSE06 electron–phonon couplings with the band edges in our DFT code (144 atoms): 226 s on one H100.", "DD-r²SCAN in our DFT code: both charges' relaxations, the points of both curves, and the searches for lower electronic states (144 atoms): 388 s on one H100.", "DD-r²SCAN relaxation of the perfect supercell, and band edges in the primitive cell, in our DFT code (144 atoms): 17 s on one H200.", "HISS in our DFT code: both charges' relaxations, the points of both curves, and the searches for lower electronic states (144 atoms): 472 s on one H100.", "HISS relaxation of the perfect supercell, and band edges in the primitive cell, in our DFT code (144 atoms): 49 s on one H200.", "r²SCAN in our DFT code: both charges' relaxations, the points of both curves, and the searches for lower electronic states (144 atoms): 1,567 s on 32 vCPUs (AMD EPYC 9755).", "r²SCAN relaxation of the perfect supercell, and band edges in the primitive cell, in our DFT code (144 atoms): 20 s on 32 vCPUs (AMD EPYC)."]}